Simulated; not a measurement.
{"formula": "(ClO2)SbF6", "space_group": "P2/c", "property": "relaxed structure and formation energy", "method": {"name": "r²SCAN+rVV10", "program": "dft", "known_error": "On crystals of molecules or chains in our tests, it missed measured formation enthalpies by 0.07 eV per atom and volumes by 3% on average; but in 131 F-rich crystals, r²SCAN+rVV10, mostly without a U, made every volume smaller than the measured one, by 6% on average. Its competing phases and elements may have used any of our builds. Put on one zero, their energies agreed within 0.13 meV per atom in nine of ten, but about one magnetic run in fifty ended in another state."}, "notes": ["The values with spin–orbit coupling rest on a further run, with no atom moved. All the others leave it out.", "The hull is built from a list of measured and predicted phases of these elements, in the same method. Most of those were relaxed by a learned potential and then loosely by DFT, which in a few left the potential's cell as it was.", "The cohesive energy is relative to free atoms, and not to free molecules.", "A label such as F1 counts that element's sites, in the structure's order.", "In a crystal of molecules, the gap in r²SCAN+rVV10 was typically 35 to 45% narrower than by G₀W₀ in our tests."], "values": {"formation_energy_eV_per_atom": -1.658, "energy_above_hull_meV_per_atom": 0, "cohesive_energy_eV_per_atom": 3.17, "band_gap_eV": 2.7, "gap_is_direct": false, "least_direct_gap_eV": 2.71, "density_g_per_cm3": 3.62, "volume_Å3_per_atom": 13.92, "magnetic_order": "none", "formation_energy_with_spin_orbit_eV_per_atom": -1.654, "band_gap_with_spin_orbit_eV": 2.7, "least_direct_gap_with_spin_orbit_eV": 2.71, "dimensions_of_bonding": 0, "is_polar": false, "nearest_neighbours_Å": {"Cl–O": 1.41, "Sb–F": 1.88}, "neighbours": {"Sb": "6 F (2 at 1.88, 2 at 1.89 and 2 at 1.92 Å) [SbF₆ octahedron, angles 85 to 92°]", "Cl": "2 O at 1.41 Å (118° apart)", "O": "1 Cl at 1.41 Å", "F1": "1 Sb at 1.92 Å", "F2": "1 Sb at 1.88 Å", "F3": "1 Sb at 1.89 Å"}, "lowest_mixture_of_other_formulas": [{"formula": "(ClO2)Sb2F11", "space_group": "P2_1/c", "share_of_atoms": 0.64, "formation_energy_eV_per_atom": -1.952, "structure_is_from": "the Materials Project"}, {"formula": "SbClOF8", "space_group": "Pna2_1", "share_of_atoms": 0.22, "formation_energy_eV_per_atom": -1.674, "structure_is_from": "OQMD"}, {"formula": "O2", "space_group": "C2/m", "share_of_atoms": 0.1, "formation_energy_eV_per_atom": -0.068, "structure_is_from": "the Materials Project"}, {"formula": "Cl2", "space_group": "Cmce", "share_of_atoms": 0.04, "formation_energy_eV_per_atom": -0.207, "structure_is_from": "the Materials Project"}], "energy_above_that_mixture_meV_per_atom": -25}, "measured": ["Measured at 100 K: a = 7.194 Å, b = 5.682 Å, c = 10.225 Å and β = 134.68° (Lehmann et al., Inorganic Chemistry, 2008; COD 4305990). The relaxed volume is 6.3% smaller. In the measured cell, the relaxed fractional coordinates put the farthest atom 0.31 Å from its measured place.", "Measured: volume 14.86 Å³/atom (100 K, diffraction)."], "structure": {"cell": {"a": 7.002, "b": 5.662, "c": 10.148, "beta": 136.21}, "sites": [["Sb", "2e", 0, 0.0104, 0.25], ["Cl", "2f", 0.5, 0.6258, 0.25], ["O", "4g", 0.2987, 0.4967, 0.0793], ["F", "4g", 0.2209, 0.2395, 0.7877], ["F", "4g", 0.2306, 0.2402, 0.289], ["F", "4g", 0.2237, 0.0044, 0.5136]], "relaxed_in": "r²SCAN+rVV10", "before_relaxation": {"source": "a measured one from the Crystallography Open Database", "space_group": "P2/c", "cell": {"a": 7.194, "b": 5.682, "c": 10.225, "beta": 134.68}, "sites": [["Sb", "2e", 0, 0.0259, 0.25], ["Cl", "2f", 0.5, 0.6069, 0.25], ["O", "4g", 0.3358, 0.4809, 0.0868], ["F", "4g", 0.1827, 0.214, 0.7527], ["F", "4g", 0.1872, 0.2586, 0.2532], ["F", "4g", 0.2554, 0.0256, 0.5064]]}}, "notes_on_the_results": {"notes": ["DFT reaches this structure both by itself and after a learned potential has taken the relaxation's first steps. No distortion of lower symmetry was looked for, except any that an order of spins or orbitals brings, so the crystal may be unstable against one.", "Its volume ends 6% smaller than in the measured structure from which it began. The calculation leaves out thermal and zero-point expansion.", "The strongest bonds, judged by their lengths, form separate SbF₆ and ClO₂ groups, and the shortest contact between those is Cl–F at 2.37 Å.", "The formation energy is relative to rhombohedral Sb, Cl₂ molecules, O₂ molecules and F₂ molecules.", "Another structure of this formula, one from the Materials Project in space group Pmmn, lies 2 meV per atom above the crystal, which counts as a tie, and its volume is about 2% larger.", "No moments survive from a start with parallel spins.", "The band gap is indirect, from the zone-boundary point k = (0.5, 0.5, −1) to the zone-boundary point k = (0.5, 0, −1). The least direct gap lies at the zone-boundary point k = (0.5, 0.5, −1). Here k is in the reciprocal axes of the conventional cell."]}, "run_times": {"relaxation_and_ground_state": ["r²SCAN+rVV10 single point, 2 runs (20 atoms, 36 k-points, spin-polarised): 8 s each on 16 vCPUs (AMD EPYC).", "r²SCAN+rVV10 single point (20 atoms, 24 k-points): 9 s on 4 vCPUs (AMD EPYC).", "r²SCAN+rVV10 relaxation, 4 runs (20 atoms): from 8 s (24 k-points, 5 steps) to 16 s (36 k-points, 10 steps) on 16 vCPUs (AMD EPYC), summing to 43 s.", "r²SCAN+rVV10 single point with band energies, 2 runs (20 atoms, 36 k-points): 10 s (bands at 44 k-points) and 11 s (bands at 84 k-points) on 16 vCPUs (AMD EPYC).", "r²SCAN+rVV10+SOC single point with band energies (20 atoms, 24 k-points, bands at 12 k-points): 12 s on 16 vCPUs (AMD EPYC).", "Together these used 25 vCPU-minutes."]}}